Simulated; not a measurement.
{"series": "Ta on Al's site in different crystals", "what_changes": "the host, in order of its band gap", "about": "These values are gathered from the members' own records, and the series may have further members that aren't given here. A pair of members is compared in the methods that have both. The methods disagree on it if two put it in opposite orders, each by more than any stated margin, and it's otherwise too close to tell if one is within that margin. Signs are counted likewise. A percentage is null where the mean size is within the margin. Agreement between methods doesn't show that they're right.", "quantities": [{"quantity": "the donor level, at which it stops being positive, in eV below the conduction-band bottom", "methods_and_checks": ["Each member is one guest atom in a supercell at one k-point, corrected for the cell's size, and usually by a larger cell in r²SCAN, which in narrow gaps has four. With VASP its structures were searched for in PBEsol and relaxed in r²SCAN, with rVV10 where that is named. The hybrids HSE06 and DD-RSH-CAM, in our DFT code, start mainly from those and from each other's, and r²SCAN's levels are set against HSE06's band edges, so the three aren't independent. Spin–orbit coupling is left out. Where an element has several sites, members may be on different ones. A value that isn't settled is left out, and the members' own records have further doubts. On 104 measured levels r²SCAN was 14% of the gap off on average, which passed our mark. It missed on 3d metals on a site and in Ge. On 105 measured levels HSE06 was 13% of the gap off on average, which passed our mark. It missed on 3d metals on a site, on interstitials and in Ge. On 98 measured levels DD-RSH-CAM was 16% of the gap off on average, which passed our mark. It missed on 3d metals on a site, on interstitials, in Ge, on single acceptors, on interstitial hydrogen and on 3d metals. The tests of the method as it's run here weren't blind: the calculation, and our rules for which values count, were refined after results on those cases had been seen, though nothing was fitted to them. In earlier blind tests against measurement, all three passed our mark on hydrogen and missed it on single donors, and r²SCAN passed it on 3d metals and missed it on single acceptors. A level in the gap is never negative, so the tally of signs says nothing here."], "members": [{"member": "In3AlAs4 (P-43m)", "r²SCAN+rVV10": 0.21, "HSE06": 0.21, "DD-RSH-CAM": 0.34}, {"member": "GaAlSb2 (P-4m2)", "r²SCAN+rVV10": 0.8, "HSE06": 0.87, "DD-RSH-CAM": 0.97}, {"member": "Al2SbAs (P-4m2)", "r²SCAN+rVV10": 0.66, "HSE06": 0.76, "DD-RSH-CAM": 0.86}, {"member": "Ga7AlAs8 (F-43m)", "r²SCAN": 0.89, "HSE06": 0.86, "DD-RSH-CAM": 1.08}, {"member": "Al4Sb3As (P-43m)", "r²SCAN+rVV10": 0.86, "HSE06": 0.97, "DD-RSH-CAM": 1.03}, {"member": "Ga3AlAs4 (P-43m)", "r²SCAN": 1.01, "HSE06": 0.99, "DD-RSH-CAM": 1.2}, {"member": "Al8SbAs7 (F-43m)", "r²SCAN": 0.89, "HSE06": 0.95, "DD-RSH-CAM": 1.08}, {"member": "AlSb (F-43m)", "r²SCAN+rVV10": 1.3, "HSE06": 1.41, "DD-RSH-CAM": 1.47}, {"member": "GaAlAs2 (P-4m2)", "r²SCAN": 1.01, "HSE06": 1.02, "DD-RSH-CAM": 1.18}, {"member": "AlAs (F-43m)", "r²SCAN": 1.02, "HSE06": 1.07, "DD-RSH-CAM": 1.2}, {"member": "InAl3As4 (P-43m)", "r²SCAN": 1.09, "HSE06": 1.12, "DD-RSH-CAM": 1.22}, {"member": "Ga3AlP4 (P-43m)", "r²SCAN": 1.33, "HSE06": 1.33, "DD-RSH-CAM": 1.36}, {"member": "InAlP2 (P-4m2)", "r²SCAN": 1.13, "HSE06": 1.17, "DD-RSH-CAM": 1.23}, {"member": "AlP (F-43m)", "r²SCAN": 0.9, "HSE06": 0.96, "DD-RSH-CAM": 1.1}, {"member": "GaAl3P4 (P-43m)", "r²SCAN": 1.0, "HSE06": 1.04, "DD-RSH-CAM": 1.16}, {"member": "InAl3P4 (P-43m)", "r²SCAN": 1.03, "HSE06": 1.08, "DD-RSH-CAM": 1.17}, {"member": "YAl3N4 (Cm)", "r²SCAN": 0.31, "HSE06": 0.39, "DD-RSH-CAM": 0.45}, {"member": "InAl7N8 (Cm)", "r²SCAN": 0.6, "HSE06": 0.68, "DD-RSH-CAM": 0.88}, {"member": "Al7BN8 (Cm)", "r²SCAN": 1.47, "HSE06": 1.57, "DD-RSH-CAM": 1.79}, {"member": "LaAlO3 (R-3c)", "note": "None is counted, though there may be one, in r²SCAN. It has no larger supercell.", "HSE06": 0.37, "DD-RSH-CAM": 0.58}, {"member": "GaAl7N8 (Cm)", "r²SCAN": 1.14, "HSE06": 1.23, "DD-RSH-CAM": 1.46}, {"member": "ScAl7N8 (Cm)", "r²SCAN": 1.41, "HSE06": 1.42, "DD-RSH-CAM": 1.53}, {"member": "AlN (P6_3mc)", "r²SCAN": 1.48, "HSE06": 1.57, "DD-RSH-CAM": 1.8}, {"member": "Y3Al5O12 (Ia-3d)", "r²SCAN": 0.77, "HSE06": 0.75, "DD-RSH-CAM": 1.37}, {"member": "MgAl2O4 (Fd-3m)", "r²SCAN": 1.94, "HSE06": 1.98, "DD-RSH-CAM": 2.67}, {"member": "Al2O3 (R-3c)", "note": "It was also given starting structures that our other runs suggested, which other members may have lacked.", "r²SCAN": 2.51, "HSE06": 2.62, "DD-RSH-CAM": 3.3}, {"member": "AlF3 (R-3c)", "r²SCAN": 3.53, "HSE06": 3.56, "DD-RSH-CAM": 5.58}], "agreement": {"margin": 0.05, "all methods": {"on_each_member's_sign": {"agree": 27, "disagree": 0}, "on_each_pair's_order": {"agree": 300, "disagree": 13, "too_close_to_tell": 38}}, "DD-RSH-CAM against HSE06": {"on_each_member's_sign": {"agree": 27, "disagree": 0}, "on_each_pair's_order": {"agree": 302, "disagree": 13, "too_close_to_tell": 36}, "mean_difference": 0.263, "mean_absolute_difference_as_percent_of_the_mean_size": 22.3, "mean_absolute_difference_in_changes_between_members_as_percent_of_their_mean_size": 43.1}, "r²SCAN against HSE06": {"on_each_member's_sign": {"agree": 21, "disagree": 0}, "on_each_pair's_order": {"agree": 189, "disagree": 0, "too_close_to_tell": 21}, "mean_difference": -0.0429, "mean_absolute_difference_as_percent_of_the_mean_size": 3.8, "mean_absolute_difference_in_changes_between_members_as_percent_of_their_mean_size": 6.9}, "r²SCAN+rVV10 against HSE06": {"on_each_member's_sign": {"agree": 5, "disagree": 0}, "on_each_pair's_order": {"agree": 10, "disagree": 0}, "mean_difference": -0.078, "mean_absolute_difference_as_percent_of_the_mean_size": 9.2, "mean_absolute_difference_in_changes_between_members_as_percent_of_their_mean_size": 10.0}}}, {"quantity": "the acceptor level, at which it turns negative, in eV above the valence-band top", "methods_and_checks": ["Each member is one guest atom in a supercell at one k-point, corrected for the cell's size, and usually by a larger cell in r²SCAN, which in narrow gaps has four. With VASP its structures were searched for in PBEsol and relaxed in r²SCAN, with rVV10 where that is named. The hybrids HSE06 and DD-RSH-CAM, in our DFT code, start mainly from those and from each other's, and r²SCAN's levels are set against HSE06's band edges, so the three aren't independent. Spin–orbit coupling is left out. Where an element has several sites, members may be on different ones. A value that isn't settled is left out, and the members' own records have further doubts. On 104 measured levels r²SCAN was 14% of the gap off on average, which passed our mark. It missed on 3d metals on a site and in Ge. On 105 measured levels HSE06 was 13% of the gap off on average, which passed our mark. It missed on 3d metals on a site, on interstitials and in Ge. On 98 measured levels DD-RSH-CAM was 16% of the gap off on average, which passed our mark. It missed on 3d metals on a site, on interstitials, in Ge, on single acceptors, on interstitial hydrogen and on 3d metals. The tests of the method as it's run here weren't blind: the calculation, and our rules for which values count, were refined after results on those cases had been seen, though nothing was fitted to them. In earlier blind tests against measurement, all three passed our mark on hydrogen and missed it on single donors, and r²SCAN passed it on 3d metals and missed it on single acceptors. A level in the gap is never negative, so the tally of signs says nothing here."], "members": [{"member": "In3AlAs4 (P-43m)", "note": "None was found in each method."}, {"member": "GaAlSb2 (P-4m2)", "note": "None was found in each method."}, {"member": "Al2SbAs (P-4m2)", "note": "None was found in each method."}, {"member": "Ga7AlAs8 (F-43m)", "note": "None was found in HSE06 and DD-RSH-CAM. None is counted, though there may be one, in r²SCAN."}, {"member": "Al4Sb3As (P-43m)", "note": "None was found in each method."}, {"member": "Ga3AlAs4 (P-43m)", "note": "None was found in each method."}, {"member": "Al8SbAs7 (F-43m)", "note": "None was found in each method."}, {"member": "AlSb (F-43m)", "r²SCAN+rVV10": 1.65, "HSE06": 1.62, "DD-RSH-CAM": 1.53}, {"member": "GaAlAs2 (P-4m2)", "note": "None was found in each method."}, {"member": "AlAs (F-43m)", "note": "None was found in each method."}, {"member": "InAl3As4 (P-43m)", "note": "None was found in r²SCAN.", "HSE06": 2.15, "DD-RSH-CAM": 2.18}, {"member": "Ga3AlP4 (P-43m)", "note": "None was found in HSE06.", "r²SCAN": 2.22, "DD-RSH-CAM": 2.35}, {"member": "InAlP2 (P-4m2)", "r²SCAN": 2.24, "HSE06": 2.19, "DD-RSH-CAM": 2.26}, {"member": "AlP (F-43m)", "note": "None was found in each method."}, {"member": "GaAl3P4 (P-43m)", "note": "None was found in each method."}, {"member": "InAl3P4 (P-43m)", "note": "None was found in r²SCAN and HSE06.", "DD-RSH-CAM": 2.49}, {"member": "YAl3N4 (Cm)", "note": "None was found in r²SCAN.", "HSE06": 3.69, "DD-RSH-CAM": 4.19}, {"member": "InAl7N8 (Cm)", "note": "None was found in each method."}, {"member": "Al7BN8 (Cm)", "r²SCAN": 4.26, "HSE06": 4.16, "DD-RSH-CAM": 4.71}, {"member": "LaAlO3 (R-3c)", "note": "None was found in HSE06. None is counted, though there may be one, in r²SCAN. It has no larger supercell.", "DD-RSH-CAM": 6.34}, {"member": "GaAl7N8 (Cm)", "r²SCAN": 5.21, "HSE06": 5.19, "DD-RSH-CAM": 5.79}, {"member": "ScAl7N8 (Cm)", "r²SCAN": 4.71, "HSE06": 4.67, "DD-RSH-CAM": 5.2}, {"member": "AlN (P6_3mc)", "r²SCAN": 5.27, "HSE06": 5.23, "DD-RSH-CAM": 5.84}, {"member": "Y3Al5O12 (Ia-3d)", "r²SCAN": 5.75, "HSE06": 5.83, "DD-RSH-CAM": 7.26}, {"member": "MgAl2O4 (Fd-3m)", "r²SCAN": 6.18, "HSE06": 6.18, "DD-RSH-CAM": 7.62}, {"member": "Al2O3 (R-3c)", "note": "It was also given starting structures that our other runs suggested, which other members may have lacked.", "r²SCAN": 6.85, "HSE06": 6.75, "DD-RSH-CAM": 8.01}, {"member": "AlF3 (R-3c)", "r²SCAN": 9.21, "HSE06": 9.3, "DD-RSH-CAM": 13.17}], "agreement": {"margin": 0.05, "all methods": {"on_each_member's_sign": {"agree": 13, "disagree": 0}, "on_each_pair's_order": {"agree": 72, "disagree": 0, "too_close_to_tell": 3}}, "HSE06 against DD-RSH-CAM": {"on_each_member's_sign": {"agree": 12, "disagree": 0}, "on_each_pair's_order": {"agree": 64, "disagree": 0, "too_close_to_tell": 2}, "mean_difference": -0.9, "mean_absolute_difference_as_percent_of_the_mean_size": 16.2, "mean_absolute_difference_in_changes_between_members_as_percent_of_their_mean_size": 29.4}, "r²SCAN against DD-RSH-CAM": {"on_each_member's_sign": {"agree": 10, "disagree": 0}, "on_each_pair's_order": {"agree": 43, "disagree": 0, "too_close_to_tell": 2}, "mean_difference": -1.03, "mean_absolute_difference_as_percent_of_the_mean_size": 16.6, "mean_absolute_difference_in_changes_between_members_as_percent_of_their_mean_size": 32.8}}}, {"quantity": "formation energy from the elements at 0 K, with the Fermi level in mid-gap, in eV", "methods_and_checks": ["The guest comes from its element at 0 K, and any atom that it replaces returns to its own, so no compound limits their chemical potentials. The Fermi level is in the middle of HSE06's gap, and each method has its own lowest charge there. The elements have r²SCAN's structures and magnetic orders in each method, but for weak moments and moves worth under 0.05 eV, and any change that r²SCAN found in a larger supercell is added in each. Unless it's noted otherwise, the r²SCAN and rev-vdW-DF2 values are VASP's, shifted by our DFT code's difference from it on single points in r²SCAN. The HSE06 value comes from the same code and supercells as its levels, with no dispersion forces. The rev-vdW-DF2 value comes from single points in VASP on r²SCAN's structures and spins, at each charge within 0.5 eV of the lowest in r²SCAN. HSE06's and rev-vdW-DF2's formation energies haven't been checked against measurements."], "members": [{"member": "In3AlAs4 (P-43m)", "note": "The charge in mid-gap is +2 in r²SCAN+rVV10, +1 in HSE06, +2 in rev-vdW-DF2. HSE06's value rests on elemental Ta, and a hybrid is poorly suited to a metal with partly filled d bands.", "r²SCAN+rVV10": 2.12, "HSE06": 2.13, "rev-vdW-DF2": 2.18}, {"member": "GaAlSb2 (P-4m2)", "note": "HSE06's value rests on elemental Ta, and a hybrid is poorly suited to a metal with partly filled d bands.", "r²SCAN+rVV10": 2.86, "HSE06": 2.9, "rev-vdW-DF2": 3.17}, {"member": "Al2SbAs (P-4m2)", "note": "The charge in mid-gap is +1 in r²SCAN+rVV10, 0 in HSE06, +1 in rev-vdW-DF2. HSE06's value rests on elemental Ta, and a hybrid is poorly suited to a metal with partly filled d bands.", "r²SCAN+rVV10": 2.77, "HSE06": 2.77, "rev-vdW-DF2": 2.96}, {"member": "Ga7AlAs8 (F-43m)", "note": "The charge in mid-gap is 0 in r²SCAN, 0 in HSE06, +1 in rev-vdW-DF2. HSE06's value rests on elemental Ta, and a hybrid is poorly suited to a metal with partly filled d bands.", "r²SCAN": 2.61, "HSE06": 2.7, "rev-vdW-DF2": 2.96}, {"member": "Al4Sb3As (P-43m)", "note": "The charge in mid-gap is 0 in r²SCAN+rVV10, 0 in HSE06, +1 in rev-vdW-DF2. HSE06's value rests on elemental Ta, and a hybrid is poorly suited to a metal with partly filled d bands.", "r²SCAN+rVV10": 2.84, "HSE06": 2.82, "rev-vdW-DF2": 3.19}, {"member": "Ga3AlAs4 (P-43m)", "note": "HSE06's value rests on elemental Ta, and a hybrid is poorly suited to a metal with partly filled d bands.", "r²SCAN": 2.6, "HSE06": 2.67, "rev-vdW-DF2": 3.0}, {"member": "Al8SbAs7 (F-43m)", "note": "The charge in mid-gap is 0 in r²SCAN, 0 in HSE06, +1 in rev-vdW-DF2. HSE06's value rests on elemental Ta, and a hybrid is poorly suited to a metal with partly filled d bands.", "r²SCAN": 2.66, "HSE06": 2.7, "rev-vdW-DF2": 2.99}, {"member": "AlSb (F-43m)", "note": "HSE06's value rests on elemental Ta, and a hybrid is poorly suited to a metal with partly filled d bands.", "r²SCAN+rVV10": 2.94, "HSE06": 2.95, "rev-vdW-DF2": 3.29}, {"member": "GaAlAs2 (P-4m2)", "note": "The charge in mid-gap is 0 in r²SCAN, 0 in HSE06, +1 in rev-vdW-DF2. HSE06's value rests on elemental Ta, and a hybrid is poorly suited to a metal with partly filled d bands.", "r²SCAN": 2.66, "HSE06": 2.73, "rev-vdW-DF2": 2.96}, {"member": "AlAs (F-43m)", "note": "The charge in mid-gap is +1 in r²SCAN, 0 in HSE06, +1 in rev-vdW-DF2. HSE06's value rests on elemental Ta, and a hybrid is poorly suited to a metal with partly filled d bands.", "r²SCAN": 2.75, "HSE06": 2.81, "rev-vdW-DF2": 3.02}, {"member": "InAl3As4 (P-43m)", "note": "The charge in mid-gap is 0 in r²SCAN, 0 in HSE06, +1 in rev-vdW-DF2. HSE06's value rests on elemental Ta, and a hybrid is poorly suited to a metal with partly filled d bands.", "r²SCAN": 2.65, "HSE06": 2.69, "rev-vdW-DF2": 2.96}, {"member": "Ga3AlP4 (P-43m)", "note": "HSE06's value rests on elemental Ta, and a hybrid is poorly suited to a metal with partly filled d bands.", "r²SCAN": 2.46, "HSE06": 2.53, "rev-vdW-DF2": 2.8}, {"member": "InAlP2 (P-4m2)", "note": "The charge in mid-gap is +1 in r²SCAN, 0 in HSE06, +1 in rev-vdW-DF2. HSE06's value rests on elemental Ta, and a hybrid is poorly suited to a metal with partly filled d bands.", "r²SCAN": 2.27, "HSE06": 2.32, "rev-vdW-DF2": 2.56}, {"member": "AlP (F-43m)", "note": "HSE06's value rests on elemental Ta, and a hybrid is poorly suited to a metal with partly filled d bands.", "r²SCAN": 2.33, "HSE06": 2.42, "rev-vdW-DF2": 2.61}, {"member": "GaAl3P4 (P-43m)", "note": "HSE06's value rests on elemental Ta, and a hybrid is poorly suited to a metal with partly filled d bands.", "r²SCAN": 2.42, "HSE06": 2.51, "rev-vdW-DF2": 2.69}, {"member": "InAl3P4 (P-43m)", "note": "HSE06's value rests on elemental Ta, and a hybrid is poorly suited to a metal with partly filled d bands.", "r²SCAN": 2.29, "HSE06": 2.35, "rev-vdW-DF2": 2.58}, {"member": "YAl3N4 (Cm)", "note": "HSE06's value rests on elemental Ta, and a hybrid is poorly suited to a metal with partly filled d bands.", "r²SCAN": -0.17, "HSE06": -0.16, "rev-vdW-DF2": 0.33}, {"member": "InAl7N8 (Cm)", "note": "HSE06's value rests on elemental Ta, and a hybrid is poorly suited to a metal with partly filled d bands.", "r²SCAN": 1.56, "HSE06": 1.66, "rev-vdW-DF2": 1.82}, {"member": "Al7BN8 (Cm)", "note": "HSE06's value rests on elemental Ta, and a hybrid is poorly suited to a metal with partly filled d bands.", "r²SCAN": 1.83, "HSE06": 1.9, "rev-vdW-DF2": 2.18}, {"member": "LaAlO3 (R-3c)", "note": "HSE06's value rests on elemental Ta, and a hybrid is poorly suited to a metal with partly filled d bands. The shift of VASP's values is 0.21 eV downwards. It has no larger supercell.", "r²SCAN": 0.2, "HSE06": 0.25, "rev-vdW-DF2": 0.5}, {"member": "GaAl7N8 (Cm)", "note": "HSE06's value rests on elemental Ta, and a hybrid is poorly suited to a metal with partly filled d bands.", "r²SCAN": 2.41, "HSE06": 2.5, "rev-vdW-DF2": 2.65}, {"member": "ScAl7N8 (Cm)", "note": "HSE06's value rests on elemental Ta, and a hybrid is poorly suited to a metal with partly filled d bands.", "r²SCAN": 1.74, "HSE06": 1.8, "rev-vdW-DF2": 2.01}, {"member": "AlN (P6_3mc)", "note": "HSE06's value rests on elemental Ta, and a hybrid is poorly suited to a metal with partly filled d bands.", "r²SCAN": 2.63, "HSE06": 2.72, "rev-vdW-DF2": 2.87}, {"member": "Y3Al5O12 (Ia-3d)", "note": "HSE06's value rests on elemental Ta, and a hybrid is poorly suited to a metal with partly filled d bands.", "r²SCAN": 0.32, "HSE06": 0.3, "rev-vdW-DF2": 0.56}, {"member": "MgAl2O4 (Fd-3m)", "note": "HSE06's value rests on elemental Ta, and a hybrid is poorly suited to a metal with partly filled d bands. The shift of VASP's values is 0.23 eV downwards.", "r²SCAN": 2.44, "HSE06": 2.46, "rev-vdW-DF2": 2.62}, {"member": "Al2O3 (R-3c)", "note": "HSE06's value rests on elemental Ta, and a hybrid is poorly suited to a metal with partly filled d bands. The shift of VASP's values is 0.23 eV downwards. It was also given starting structures that our other runs suggested, which other members may have lacked.", "r²SCAN": 3.55, "HSE06": 3.6, "rev-vdW-DF2": 3.71}, {"member": "AlF3 (R-3c)", "note": "HSE06's value rests on elemental Ta, and a hybrid is poorly suited to a metal with partly filled d bands. The shift of VASP's values is 0.26 eV downwards.", "r²SCAN": 3.69, "HSE06": 3.63, "rev-vdW-DF2": 3.71}], "agreement": {"margin": 0.1, "all methods": {"on_each_member's_sign": {"agree": 26, "disagree": 1}, "on_each_pair's_order": {"agree": 293, "disagree": 0, "too_close_to_tell": 58}}, "rev-vdW-DF2 against HSE06": {"on_each_member's_sign": {"agree": 26, "disagree": 1}, "on_each_pair's_order": {"agree": 294, "disagree": 0, "too_close_to_tell": 57}, "mean_difference": 0.23, "mean_absolute_difference_as_percent_of_the_mean_size": 9.9, "mean_absolute_difference_in_changes_between_members_as_percent_of_their_mean_size": 11.3}, "r²SCAN against HSE06": {"on_each_member's_sign": {"agree": 22, "disagree": 0}, "on_each_pair's_order": {"agree": 197, "disagree": 0, "too_close_to_tell": 34}, "mean_difference": -0.0541, "mean_absolute_difference_as_percent_of_the_mean_size": 2.7, "mean_absolute_difference_in_changes_between_members_as_percent_of_their_mean_size": 4.1}, "r²SCAN+rVV10 against HSE06": {"on_each_member's_sign": {"agree": 5, "disagree": 0}, "on_each_pair's_order": {"agree": 5, "disagree": 0, "too_close_to_tell": 5}, "mean_difference": -0.008, "mean_absolute_difference_as_percent_of_the_mean_size": 0.6, "mean_absolute_difference_in_changes_between_members_as_percent_of_their_mean_size": 7.3}}}]}